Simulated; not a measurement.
{"formula": "MgSnMoO6", "space_group": "P4_2nm", "property": "elastic stiffness", "method": {"name": "r²SCAN, from the stresses under strains of about 1% with the atoms relaxed, at 0 K", "program": "dft", "known_error": "In our tests of r²SCAN on semiconductors and insulators without moments, the bulk modulus was typically 6% from the measured one (167 crystals), and the shear modulus 4%, mostly too high (57)."}, "notes": ["The constants are the independent ones, in Voigt's notation, with x along a and y in the plane of a and b.", "The first three moduli are a polycrystal's, as Hill's means of Reuss's and Voigt's bounds, and they give the sound speeds and the Debye temperature. The hydrostatic bulk modulus is a single crystal's, in the limit of zero pressure. The minimum conductivity is Cahill's estimate of what vibrations alone would carry in the same solid fully disordered, at high temperature, and isn't the crystal's.", "An elastically stable crystal can still have unstable vibrations.", "The values leave out spin–orbit coupling.", "The remaining notes are on the crystal's structure and ground state.", "The gap in r²SCAN is typically 20 to 30% too narrow, by our tests."], "values": {"bulk_modulus_GPa": 173, "shear_modulus_GPa": 85.6, "young_modulus_GPa": 220, "poisson_ratio": 0.29, "elastically_stable": true, "elastic_constants_GPa": {"C11": 228, "C12": 154, "C13": 108, "C33": 371, "C44": 77.5, "C66": 178}, "density_g_per_cm3": 5.45, "hydrostatic_bulk_modulus_GPa": 171, "bulk_modulus_bounds_GPa": [171, 174], "shear_modulus_bounds_GPa": [74.1, 97.0], "universal_anisotropy_index": 1.6, "bulk_over_shear_modulus": 2.02, "young_moduli_along_x_y_z_GPa": [120, 120, 310], "linear_compressibilities_along_x_y_z_per_TPa": [2.22, 2.22, 1.41], "longitudinal_sound_speed_km_per_s": 7.26, "transverse_sound_speed_km_per_s": 3.96, "mean_sound_speed_km_per_s": 4.42, "debye_temperature_K": 586, "minimum_lattice_thermal_conductivity_W_per_m_K": 1.7}, "structure": {"cell": {"a": 4.719, "c": 9.175}, "sites": [["Mg", "2a", 0, 0, 0], ["Sn", "2a", 0, 0, 0.3296], ["Mo", "2a", 0, 0, 0.6678], ["O", "4c", 0.1892, 0.1892, 0.508], ["O", "4c", 0.1936, 0.1936, 0.8175], ["O", "4c", 0.2102, 0.2102, 0.1674]], "relaxed_in": "r²SCAN", "starting_structure": "a calculated one from the Alexandria database"}, "ground_state": {"method": "r²SCAN", "program": "dft", "energy_above_hull_meV_per_atom": 110, "magnetic_order": "none"}, "run_times": {"this_property": ["r²SCAN relaxation in a fixed cell for the elastic constants, 5 runs (18 atoms, 100 k-points): from 11 s (6 steps) to 33 s (7 steps) on 16 vCPUs, summing to 1.7 min."]}}